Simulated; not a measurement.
{"formula": "SrRh3Cu2", "space_group": "P6/mmm", "property": "Bader charges", "method": {"name": "r²SCAN, with Bader's analysis of the density", "program": "our DFT code", "known_error": "In our tests on over 100 crystals, our DFT code's and VASP's mean charges of an element differed by 0.01 e in the median, and by about 0.3 e at most, in perchlorates, where our DFT code's match a calculation with all the electrons."}, "notes": ["A Bader charge is not an oxidation state: in a salt it's usually smaller, and in an alloy it also counts how the atoms share the space.", "Our own script averages the atoms' charges, and gives any maximum of the density on a bond between two like atoms of a non-metal or metalloid to those atoms.", "Electrons between the atoms, as in an electride, count as an atom's unless the density has a maximum there.", "The remaining notes are on the crystal's structure and ground state.", "r²SCAN can give a metal moments that are too large, or that the real one lacks, and can choose the wrong order."], "caution": "The crystal's structure or ground state is in some doubt; see the notes after the results.", "values": {"mean_charges_e": {"Sr": 1.39, "Rh": -0.46, "Cu": -0.01}, "mean_basin_volumes_Å3": {"Sr": 16.9, "Rh": 19.0, "Cu": 13.1}}, "structure": {"cell": {"a": 5.31, "c": 4.093}, "sites": [["Sr", "1a", 0, 0, 0], ["Rh", "3g", 0.5, 0, 0.5], ["Cu", "2c", "1/3", "2/3", 0]], "relaxed_in": "r²SCAN", "starting_structure": "a calculated one from the Alexandria database"}, "ground_state": {"method": "r²SCAN", "program": "our DFT code", "energy_above_hull_meV_per_atom": 31, "magnetic_order": "antiferromagnetic"}, "notes_on_the_results": {"notes": ["The remaining notes are on the crystal's structure and ground state.", "The ground state leaves out spin–orbit coupling, which is strong on Rh, and can change or remove the moments, and with them the order and any gap."]}, "run_times": {"this_property": ["Our DFT code, r²SCAN single point with Bader charges (12 atoms, 600 k-points, spin-polarised): 22 s on 16 vCPUs (AMD EPYC)."]}}